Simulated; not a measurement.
{"material": "amorphous Si₂₄S₇₆", "family": "selector and phase-change alloys", "design": {"base": "S", "second": "Si", "second_percent": 24, "third": null, "third_percent": 0, "fourth": null, "fourth_percent": 0}, "nominal_atomic_percent": {"S": 76.0, "Si": 24.0}, "method": "One cell of this glass, which learned potentials quenched from the melt and DFT then relaxed. One cell's values scatter about the glass's. The melts were cooled under a load, which was chosen to bring six trial glasses near their measured densities. So fast a quench leaves more disorder than a real glass has, and the composition may really crystallise or unmix. VASP then calculated the cells in r²SCAN+rVV10 at one k-point, without spin. A learned potential proposes how the ions follow a strain or a field, and directions in which it slides are pinned. That can leave one cell's modulus a fifth too high. The moduli are Voigt's averages, an upper bound. Neighbours are counted within 0.4 Å of the sum of their covalent radii but not across four-membered rings, and their means are over the atoms. The mean bond length averages each kind of bond's median. The formation energy is from the elements' crystals and molecules, with no correction. The electrons' responses are plain r²SCAN's. The spectrum is of independent electrons on a finer mesh, with the empty bands raised by HSE06's shift. Tauc's line is fitted where α is 100,000 to 400,000 per cm. The index is at 1550 nm, from that spectrum alone. The index leaves out the defects' absorption, below the Tauc gap or under 0.25 eV in r²SCAN. A nearly gapless cell's index can be a fifth from the others'.", "check_against_measurements": {"summary": "Against measurements on chalcogenide films and glasses, this method's mean error, and its root-mean-square error in a change, were: density 3% low and 4% (32 cases, and 1 with no value); Young's modulus 14% low and 20% (32 cases); index 7% high and 11% (18 cases); dielectric constant κ 4% high and 24% (8 cases, and 2 with no value); Tauc gap 22% low and 29% (27 cases). Over amorphous materials of all sorts, they were 1% high and 2% for 50 bond lengths, and 1% high and 13% for 53 coordination numbers. Between like materials the Tauc gap did no better than predicting no change. There were too few cases to judge dielectric constant κ. No formation energy or thermal conductivity was compared.", "properties": {"density": {"bar": "met", "least_change_taken_as_resolved": "10%"}, "Young's modulus": {"bar": "missed, with an error in a change of 20%, against a bar of 13% and 44% for predicting no change", "least_change_taken_as_resolved": "22%"}, "refractive index": {"bar": "missed, with an error in a change of 11%, against a bar of 3.5% and 22% for predicting no change", "least_change_taken_as_resolved": "13%"}, "mean bond length": {"bar": "missed, with an error in a change of 2.7% among films, against a bar of 2% and 22% for predicting no change", "least_change_taken_as_resolved": "4%"}, "mean coordination number": {"bar": "missed, with an error in a change of 13% (15% among films), against a bar of 10% and 69% for predicting no change", "least_change_taken_as_resolved": "17%"}}, "failed": {"Tauc gap, between like materials": "an error in a change of 29%, against a bar of 9% and 24% for predicting no change"}}, "atoms_in_the_cell": {"S": 76, "Si": 24}, "density_g_per_cm3": 1.889, "youngs_modulus_gpa": 11.765, "mean_coordination": 2.48, "mean_bond_length_angstrom": 2.121, "formation_energy_ev_per_atom": -0.439, "bulk_modulus_gpa": 9.012, "shear_modulus_gpa": 4.587, "failures": [], "structure_from_the_learned_potential": {"cubic_cell_side_angstrom": 13.835, "positions_angstrom": {"S": [[13.175, 6.742, 3.028], [13.548, 13.138, 10.301], [8.037, 7.367, 0.335], [3.789, 11.12, 12.602], [4.335, 11.074, 2.787], [6.741, 11.749, 0.558], [4.873, 4.4, 5.247], [10.448, 10.37, 0.098], [4.866, 0.632, 12.922], [12.547, 5.15, 6.116], [0.416, 3.898, 0.451], [3.42, 5.254, 10.978], [6.198, 5.231, 3.879], [0.733, 0.87, 12.897], [5.644, 7.307, 11.629], [1.925, 3.817, 11.106], [0.448, 9.856, 11.186], [5.4, 11.666, 7.969], [12.663, 0.748, 7.38], [2.78, 10.767, 5.922], [7.416, 12.267, 3.819], [0.518, 6.797, 9.224], [11.561, 7.727, 11.081], [1.3, 4.066, 4.494], [4.072, 7.256, 2.272], [12.801, 2.42, 8.555], [4.9, 8.476, 0.855], [9.868, 8.62, 2.755], [2.931, 5.433, 7.559], [9.608, 3.138, 6.865], [8.252, 1.778, 11.185], [5.233, 8.7, 10.118], [1.35, 12.868, 3.466], [7.497, 1.909, 4.202], [5.085, 5.437, 2.197], [3.828, 1.265, 8.156], [4.199, 13.637, 5.226], [8.004, 8.797, 8.485], [9.991, 10.766, 6.469], [0.73, 6.858, 12.748], [3.23, 8.537, 9.671], [5.183, 7.913, 6.219], [3.798, 0.447, 0.835], [8.051, 7.729, 2.369], [12.926, 1.602, 5.472], [9.19, 5.355, 11.869], [13.006, 11.869, 1.276], [2.433, 13.562, 8.179], [11.181, 2.142, 13.256], [11.0, 10.786, 9.847], [6.681, 12.151, 11.096], [5.223, 0.686, 2.308], [12.962, 10.123, 4.36], [13.52, 10.907, 7.784], [12.428, 10.048, 0.43], [10.253, 3.575, 2.544], [11.435, 8.092, 7.548], [9.244, 0.294, 1.453], [1.355, 7.553, 5.422], [9.718, 10.513, 2.018], [12.749, 1.339, 2.153], [5.101, 0.909, 9.753], [13.504, 13.02, 12.407], [4.183, 7.425, 13.028], [8.571, 4.106, 1.435], [7.559, 3.262, 9.867], [6.505, 5.638, 8.111], [7.721, 0.56, 7.479], [12.492, 4.383, 11.213], [10.134, 0.144, 4.891], [3.173, 12.03, 10.813], [0.846, 3.094, 7.987], [1.534, 9.43, 2.309], [9.992, 1.349, 10.074], [11.38, 6.051, 0.366], [8.583, 7.354, 5.648]], "Si": [[0.32, 11.101, 2.874], [13.832, 3.442, 6.056], [0.335, 8.462, 3.787], [9.302, 5.675, 0.15], [3.717, 12.413, 6.9], [13.178, 2.07, 0.174], [0.429, 4.773, 12.322], [4.84, 5.884, 6.784], [5.876, 12.478, 2.373], [2.639, 6.511, 9.402], [8.76, 1.467, 5.856], [13.691, 7.79, 11.018], [8.736, 2.111, 8.515], [5.466, 12.403, 12.834], [10.768, 1.802, 1.483], [11.239, 5.875, 12.08], [7.053, 7.458, 7.153], [9.504, 8.733, 6.955], [3.161, 12.06, 4.262], [5.034, 12.602, 9.846], [8.563, 0.199, 3.469], [11.52, 10.205, 7.855], [13.113, 11.101, 9.886], [0.191, 5.877, 4.773]]}}, "structure_relaxed_by_dft": {"cubic_cell_side_angstrom": 13.983, "positions_angstrom": {"S": [[13.254, 6.867, 3.132], [13.666, 13.199, 10.369], [8.145, 7.381, 0.332], [3.794, 11.283, 12.74], [4.401, 11.215, 2.875], [6.745, 11.953, 0.574], [4.889, 4.502, 5.32], [10.606, 10.574, 0.211], [4.846, 0.649, 13.08], [12.648, 5.2, 6.214], [0.419, 3.916, 0.378], [3.415, 5.402, 11.122], [6.263, 5.277, 3.976], [0.7, 0.907, 12.925], [5.604, 7.443, 11.746], [1.963, 3.928, 11.159], [0.444, 9.931, 11.338], [5.424, 11.748, 8.103], [12.799, 0.78, 7.398], [2.82, 10.876, 6.003], [7.483, 12.47, 3.804], [0.543, 6.9, 9.346], [11.722, 7.766, 11.205], [1.268, 4.202, 4.557], [4.166, 7.335, 2.288], [12.987, 2.407, 8.613], [4.998, 8.572, 0.913], [9.97, 8.669, 2.769], [2.965, 5.535, 7.662], [9.739, 3.089, 6.933], [8.379, 1.823, 11.246], [5.241, 8.843, 10.248], [1.405, 12.97, 3.537], [7.652, 1.956, 4.21], [5.183, 5.513, 2.276], [3.814, 1.228, 8.31], [4.244, 13.754, 5.373], [8.034, 8.92, 8.542], [10.16, 10.831, 6.582], [0.725, 6.897, 12.878], [3.264, 8.661, 9.727], [5.223, 8.01, 6.297], [3.803, 0.441, 0.86], [8.183, 7.745, 2.365], [13.029, 1.677, 5.51], [9.346, 5.389, 11.988], [13.356, 11.978, 1.225], [2.463, 13.647, 8.316], [11.296, 2.179, 13.367], [11.164, 10.8, 9.976], [6.704, 12.297, 11.27], [5.205, 0.698, 2.361], [13.079, 10.273, 4.359], [13.67, 10.879, 7.902], [12.589, 10.219, 0.434], [10.429, 3.605, 2.518], [11.474, 8.101, 7.672], [9.394, 0.309, 1.463], [1.264, 7.67, 5.549], [9.826, 10.595, 2.115], [12.912, 1.369, 2.083], [5.188, 0.853, 9.826], [13.649, 13.166, 12.48], [4.203, 7.618, 13.181], [8.735, 4.185, 1.475], [7.699, 3.28, 9.893], [6.565, 5.729, 8.158], [7.782, 0.539, 7.476], [12.645, 4.421, 11.311], [10.221, 0.103, 4.917], [3.203, 12.178, 10.937], [0.855, 3.127, 8.015], [1.598, 9.502, 2.459], [10.087, 1.329, 10.114], [11.524, 6.091, 0.337], [8.633, 7.482, 5.707]], "Si": [[0.385, 11.196, 2.925], [13.955, 3.517, 6.103], [0.299, 8.575, 3.882], [9.451, 5.708, 0.124], [3.748, 12.504, 7.023], [13.307, 2.094, 0.096], [0.441, 4.816, 12.406], [4.878, 5.991, 6.871], [5.891, 12.657, 2.408], [2.668, 6.619, 9.499], [8.864, 1.449, 5.888], [13.852, 7.859, 11.151], [8.817, 2.059, 8.548], [5.457, 12.578, 12.991], [10.916, 1.823, 1.45], [11.394, 5.912, 12.199], [7.104, 7.563, 7.213], [9.576, 8.817, 7.049], [3.218, 12.187, 4.363], [5.081, 12.707, 9.973], [8.679, 0.234, 3.471], [11.653, 10.206, 7.98], [13.265, 11.14, 9.993], [0.123, 5.985, 4.874]]}}, "run_times": ["melt and quench on a learned NEP in LAMMPS, and an anneal on PET-MAD-S 1.6, 6 runs (100 atoms): 703 to 1,522 s each on 4 vCPUs (AMD EPYC, Intel Xeon).", "r²SCAN+rVV10 relaxation in VASP, 6 runs (100 atoms): 220 to 1,045 s each on 16 vCPUs (AMD EPYC, Intel Xeon).", "r²SCAN response to a field in VASP, 4 runs (100 atoms): 855 to 1,956 s each on 16 vCPUs (AMD EPYC, Intel Xeon).", "r²SCAN+rVV10 force constants in VASP, 4 runs (100 atoms): 441 to 640 s each on 16 vCPUs (AMD EPYC, Intel Xeon).", "r²SCAN+rVV10 elastic constants in VASP, 5 runs (100 atoms): 710 to 1,069 s each on 16 vCPUs (AMD EPYC, Intel Xeon).", "HSE06 levels in VASP, 4 runs (100 atoms): 120 to 160 s each on 16 vCPUs (AMD EPYC, Intel Xeon).", "r²SCAN optical spectrum in VASP, 4 runs (100 atoms): 339 to 456 s each on 16 vCPUs (Intel Xeon).", "r²SCAN+rVV10 elastic constants in VASP, with no result: 796 s on 16 vCPUs (Intel Xeon)."]}